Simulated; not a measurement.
{"formula": "SrCaNi2", "space_group": "Amm2", "property": "relaxed structure and formation energy", "method": {"name": "r²SCAN", "program": "dft", "known_error": "On alloys and other crystals with few anions or none in our tests, it missed measured formation enthalpies by 0.05 eV per atom and volumes by 1.5% on average. Its competing phases and elements may have used any of our builds. Put on one zero, their energies agreed within 0.13 meV per atom in nine of ten, but about one magnetic run in fifty ended in another state."}, "notes": ["A learned potential took the relaxation's first steps, and DFT finished it. No distortion of lower symmetry was looked for, except any that an order of spins or orbitals brings, so the crystal may be unstable against one.", "The hull is built from a list of measured and predicted phases of these elements, in the same method. Most of those were relaxed by a learned potential and then loosely by DFT, which in a few left the potential's cell as it was.", "In our tests the cohesive energies of 22 transition metals missed by 0.4 eV per atom on average, and a compound carries its elements' errors in proportion.", "The states at the Fermi level are averaged over about 0.1 eV.", "A label such as Ni1 counts that element's sites, in the structure's order.", "Our list of phases has no other structure of this formula, so none was compared."], "structure": {"cell": {"a": 4.115, "b": 4.355, "c": 10.686}, "sites": [["Sr", "2a", 0, 0, 0], ["Ca", "2b", 0.5, 0, 0.2825], ["Ni", "2a", 0, 0, 0.6956], ["Ni", "2b", 0.5, 0, 0.6115]], "relaxed_in": "r²SCAN", "before_relaxation": {"source": "a calculated one from the Alexandria database", "space_group": "Amm2", "cell": {"a": 4.147, "b": 4.333, "c": 10.775}, "sites": [["Sr", "2a", 0, 0, 0], ["Ca", "2b", 0.5, 0, 0.2824], ["Ni", "2a", 0, 0, 0.6988], ["Ni", "2b", 0.5, 0, 0.607]]}}, "values": {"formation_energy_eV_per_atom": -0.005, "energy_above_hull_meV_per_atom": 86, "cohesive_energy_eV_per_atom": 3.3, "band_gap_eV": 0.0, "states_at_fermi_level_per_eV_per_atom": 0.55, "unenhanced_sommerfeld_coefficient_mJ_per_K2_per_mol_of_atoms": 1.29, "density_g_per_cm3": 4.25, "volume_Å3_per_atom": 23.93, "magnetic_order": "none", "dimensions_of_bonding": 3, "is_polar": true, "nearest_neighbours_Å": {"Ni–Ni": 2.25, "Ca–Ni": 2.84, "Sr–Ni": 3.02}, "neighbours": {"Sr": "7 Ni (2 at 3.02, 4 at 3.22 and 1 at 3.25 Å) and 6 Ca (2 at 3.65 and 4 at 3.79 Å)", "Ca": "7 Ni (2 at 2.84, 4 at 3.14 and 1 at 3.52 Å) and 6 Sr (2 at 3.65 and 4 at 3.79 Å)", "Ni1": "2 Ni at 2.25 Å (133° apart), 3 Sr (2 at 3.02 and 1 at 3.25 Å) and 4 Ca at 3.14 Å", "Ni2": "2 Ni at 2.25 Å (133° apart), 3 Ca (2 at 2.84 and 1 at 3.52 Å) and 4 Sr at 3.22 Å"}, "lowest_mixture_of_other_formulas": [{"formula": "CaNi2", "space_group": "Fd-3m", "share_of_atoms": 0.75, "formation_energy_eV_per_atom": -0.121, "structure_is_from": "the Materials Project"}, {"formula": "Sr", "share_of_atoms": 0.25}], "energy_above_that_mixture_meV_per_atom": 86}, "notes_on_the_results": {"notes": ["The formation energy is relative to fcc Sr (ferromagnetic in r²SCAN, unlike the real metal; the moments lower that metal by about 8 meV per Sr atom), fcc Ca and ferromagnetic fcc Ni.", "No lower state came from starting with parallel or opposed spins."]}, "run_times": {"relaxation_and_ground_state": ["The learned potential PET-OMat, first guess at the structure, which DFT may not use (4 atoms): 11 s on 4 vCPUs (AMD EPYC).", "r²SCAN single point, 9 runs: from 11 s (4 atoms, 320 k-points, light settings) to 24 s (8 atoms, 160 k-points, spin-polarised, light settings) on 4 vCPUs (AMD EPYC), summing to 2.4 min.", "r²SCAN single point, 2 runs (8 atoms, 256 k-points, spin-polarised, light settings): 11 to 14 s each on 16 vCPUs (AMD EPYC).", "r²SCAN relaxation (4 atoms, 400 k-points, 5 steps): 21 s on 4 vCPUs (AMD EPYC).", "r²SCAN relaxation (4 atoms, 2,160 k-points, 6 steps): 26 s on 16 vCPUs (AMD EPYC).", "r²SCAN single point with band energies (4 atoms, 480 k-points, bands at 347 k-points): 20 s on 4 vCPUs (AMD EPYC).", "Together these used 27 vCPU-minutes."]}}